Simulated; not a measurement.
{"formula": "NpO2F2", "space_group": "R-3m", "property": "refractive index and optical absorption", "method": {"name": "r²SCAN+rVV10 by independent particles, moved to HSE06's gap, without excitons, local fields, phonons or spin–orbit coupling", "program": "dft", "known_error": "In our test on PbTe, whose gap spin–orbit coupling nearly closes, this method falsely made it a solar cell of 28% efficiency."}, "notes": ["Spin–orbit coupling, which is left out, splits a partly filled f shell, and may change the gap and this spectrum markedly.", "The onsets share the error of HSE06's gap. We have no test on such magnets, and in our tests on four magnetic dioxides of actinides HSE06 missed the measured gap by 0.3 eV on average.", "The remaining notes are on the crystal's structure and ground state.", "A partly filled 5f shell has several states in r²SCAN, and a calculation can end in one that is up to 0.1 eV per atom above the lowest, with another gap and another ranking of the magnetic orders.", "The ground state's moments on neptunium are the spins alone, without the orbital moments that spin–orbit coupling brings. The real moments on neptunium, and their order, may be quite different, or they may vanish.", "r²SCAN puts the filled 5f levels of neptunium too high and the empty ones too low, so the real gap may be much wider than r²SCAN's, as it was by 1.5 to 2 eV in our tests of three dioxides.", "The ground state's two gaps alone don't show whether spin–orbit coupling has inverted the bands.", "With spin–orbit coupling a gap in r²SCAN+rVV10 is usually too narrow, unless the bands are inverted, so it needn't be nearer the real one than the gap without.", "r²SCAN+rVV10 can choose the wrong magnetic order, or give one to a crystal that really has none."], "caution": "Some of these results are doubtful; see the notes after them.", "values": {"refractive_index_at_long_wavelengths": 1.69, "electronic_permittivity": 2.87, "refractive_index_at_589_nm": 1.71, "refractive_index_at_589_nm_by_polarisation": {"across c": 1.6, "along c": 1.92}, "birefringence_at_long_wavelengths": 0.331, "birefringence_at_589_nm": 0.338, "abbe_number": 57, "onset_of_direct_absorption_at_1_per_μm_eV": 4.32, "onset_above_band_gap_eV": 0.71, "onset_of_direct_absorption_at_10_per_μm_eV": 6.58, "direct_absorption_at_589_nm_per_μm": 0, "efficiency_of_an_ideal_solar_cell_0.5_μm_thick_by_direct_absorption_percent": 0.0}, "structure": {"cell": {"a": 4.176, "c": 15.014}, "sites": [["Np", "3a", 0, 0, 0], ["O", "6c", 0, 0, 0.1151], ["F", "6c", 0, 0, 0.335]], "relaxed_in": "r²SCAN+rVV10", "starting_structure": "a calculated one from the Materials Project"}, "ground_state": {"method": "r²SCAN+rVV10", "program": "dft", "energy_above_hull_meV_per_atom": 11, "magnetic_order": "antiferromagnetic", "kind_of_order_is_decided_in_this_method": false}, "notes_on_the_results": {"notes": ["Spin–orbit coupling takes much of r²SCAN+rVV10's gap, so this spectrum, which lacks it, may be far from the real one.", "Every transition is moved up by 2.72 eV, which makes the least direct gap 3.63 eV, as in HSE06. The band gap in HSE06 is 3.60 eV, and without phonons nothing is absorbed between the two.", "The transition across r²SCAN+rVV10's least direct gap is forbidden or nearly so: its Kane energy 2|p|²/m is under 0.01 eV. No transition at that point up to 3.0 eV higher has a mean Kane energy of 1 eV.", "Direct absorption that is under 1 per μm, but can still matter in a thick piece, begins at the least direct gap of 3.63 eV.", "Some polarisation reaches 1 per μm at 4.20 eV, but from 4.50 to 5.21 eV none does, and only at 5.95 eV do they all. By axis, it is first reached at 4.24 eV across c and 5.95 eV along c. In between, the strongest absorption falls back to 0.02 per μm, at 4.66 eV.", "Up to 11 eV, the mean ε₂, smoothed, has peaks of 0.45 at 6.1 eV, 1.5 at 7.7 eV, 1.7 at 8.3 eV and 3.9 at 9.4 eV.", "The shift exceeds the gap that it corrects, so the strength of the absorption near the edge is uncertain. Where that absorption is strong, the index is uncertain too, even at long wavelengths. In a magnet one shift for all transitions is crude, and those within an ion's own shell, which colour many such crystals, are missing. Its magnetic order, with its orbitals, has less symmetry than the given structure, and so adds to any difference between polarisations. Domains, or warmth, would average that part out. Local fields would lower the index and the absorption most for light polarised perpendicular to its layers. In our tests on four layered semiconductors, that index less the one within the layers was 0.2 to 0.6 too high, so a large birefringence may be half the real one, and a small one many times too small or of the wrong sign. With Np, spin–orbit coupling could lower the edge by anything from almost nothing to about 1.2 eV, depending on which states form it. If p, d or f levels of Np form a band edge, spin–orbit coupling mixes them, which can brighten a weak or forbidden transition, though not one that parity forbids, and can shrink the spread between polarisations. r²SCAN+rVV10 misplaces the f levels of Np, so the transitions from or to them are unreliable.", "The order of its spins splits polarisations that the given structure makes alike, so the spread of the onsets is unsure, and the birefringence may owe something to that order.", "A weaker band lies below the main absorption, and the onset at 1 per μm may be either's.", "The remaining notes are on the crystal's structure and ground state.", "The crystal lies 11 meV per atom above another structure of this formula, one from the Materials Project in space group R-3m too, with much the same sites.", "The magnetic order is undecided, since the lowest states are too close to rank with confidence.", "The pattern of the opposed spins is in doubt, since the order that was lowest in rougher runs seems to lack a change of structure by which the ground state gained.", "In its magnetic order, a distortion strains the crystal by up to 0.8%, which is averaged out in the structure that is given."]}, "run_times": {"this_property": ["HSE06 single point with band energies, 2 runs (20 atoms, 24 k-points, bands at 2 k-points, spin-polarised): 3.7 to 4.8 min each on 16 vCPUs (AMD EPYC).", "PBEsol+U single point, 2 runs (20 atoms, 12 k-points, spin-polarised): 25 to 26 s each on 4 vCPUs (AMD EPYC).", "PBEsol+U search for the lowest filling of the orbitals (20 atoms, 12 k-points, spin-polarised, light settings): 91 s on 4 vCPUs (AMD EPYC).", "r²SCAN+rVV10 single point with independent-particle optics, 2 runs (20 atoms, 400 k-points, spin-polarised): 90 s (1 k-point for the optics, 75 empty bands) and 25 min (112 empty bands) on 16 vCPUs (AMD EPYC).", "Together these used 9.6 vCPU-hours."]}}